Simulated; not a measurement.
{"title": "A matched pair for the selective deposition of Mo: Mo(NMe₂)₄, with no inhibitor, on Mo(110) and on SiOCH", "precursor": "Mo(NMe₂)₄ [tetrakis(dimethylamido)molybdenum]", "co-reactant": "H₂ [hydrogen]", "series": ["Selective deposition: each precursor, with no inhibitor, on two surfaces. The first is bare Mo(110), and the second is methylated amorphous SiO₂ (a model of SiOCH), with 2.8 Si–CH₃ and 1.4 OH per nm²", "Selective deposition: Mo(NMe₂)₄ [tetrakis(dimethylamido)molybdenum], with no inhibitor, on two surfaces. The first is bare Mo(110), and the second is each member in turn"], "method": "Plane-wave PAW DFT, on periodic slabs. Learned potentials quenched any glass and proposed the poses and paths, and r²SCAN+rVV10 refined the lowest, so it gives the structures, bond lengths and charges. The other functionals' energies are single points on those structures, with hybrids only where the slab has a gap. A lower pose or path may exist, and only a few sorts of first reaction were searched.", "known_errors": "Such calculations failed our test of whether they predict a measured selectivity. A kinetic rule, which we fixed beforehand, turned their energies into a call of growth on one surface, on the other, or with no selectivity. It was right for 22 of 50 published cases (44%), where always saying “no selectivity” is right for 25. Of the 25 selective cases it got 6 and had 3 backwards, and it called 9 of the other 25 selective. Where all the functionals agreed it was right for 19 of 38. On 24 further cases it got 11, as does that same guess. This tests the slabs, the energies and that rule together, and says nothing of any one energy's accuracy. The simpler comparisons of rates that are given here weren't tested themselves, and neither they nor the methods' agreement should be read as a forecast of whether or where a film grows. Each surface is one small, ideal patch, which is taken to stay as it is. A rate is that of the most reactive site that was found, however scarce, so a face with few such sites can seem as reactive as one with many. Steps, grain boundaries, dirt, later reactions, the precursor's decomposition in the gas and the growth of nuclei are left out, so a ratio of first steps' rates isn't a film's selectivity. This method's transition states missed our check against measurements: r²SCAN+rVV10 put 18 of 19, mostly of small molecules on silicon and metals, lower against the gas than experiments do, and was off by 0.38 eV on average (76% of their mean size, or 3.7 decades in a rate at 250 °C), and rev-vdW-DF2 by 0.30 eV (59%). A second check judged r²SCAN+rVV10's mean errors by pass marks that we fixed beforehand. Its measurements are mostly of small molecules, and its desorptions mostly of weakly bound ones, near 200 K. The 55 free-energy barriers to desorption from metals were 22% off, mostly too high, which passes, but is no better than guessing one value for all (rev-vdW-DF2 was 30% off, mostly too low, and misses). Without Au and Ag r²SCAN+rVV10's error is 32%, which would miss. The 31 on bare oxides and graphite were 18% off, which passes (rev-vdW-DF2 was 29% off, and misses). The 20 prefactors of desorption were 1.5 decades off, mostly too high, which only just passes, but is no better than guessing one value for all. The 16 free-energy barriers to a first reaction on metals were 26% off, mostly too low, which misses (rev-vdW-DF2 was 26% off, mostly too low, and misses). The 14 free-energy barriers to a layer's decomposition on metals were 51% off, mostly too high, which misses, and is no better than guessing one value for all (rev-vdW-DF2 was 50% off, and misses). The worst was four times too high, in a perfect layer that left its fragments no free site, and 3 more layers gave no value. The 10 chances that a precursor reacts at a collision were 4.2 decades off, too high in 8, which misses, and is no better than guessing one value for all (rev-vdW-DF2 was 4.0 decades off, too high in 8, and misses). About half of those references are our estimates from the dose that saturates a face, whereas the calculation is for its best site. The 12 chances that H₂ or CH₄ reacts at a collision with a metal were 1.6 decades off, too high in 12, which passes (rev-vdW-DF2 was 1.0 decades off, too high in 10, and passes). The 43 full layers' densities were 27% off, which misses. On metals the outcome was right for 42 of 43 molecules that react on heating, and 18 of 27 that leave whole, which misses. Another 5 of its slowest cases hadn't ended. No rate was checked for a precursor of Mo, Ru or Hf, on a native oxide, or for any precursor on a layer. The SiOCH slab may not be in its lowest form. ", "definitions": "Energies are electronic ones, in eV, with no zero-point term. A binding energy, a top and a reaction energy count from the surface and the molecule apart, and are negative where they lie lower. A reaction's top is its highest saddle, or what stands in for one, and its products may lie higher still. Its barrier is that top above the whole molecule's bound state, as it's given. No barrier was searched between that state and the gas or a path's start, so the desorption barrier is taken as the binding's size. A reaction's values are those of the site where its path was followed, and its product may lie lower at another. A table of the fastest reaction's rates takes each method's own fastest at each temperature. A star marks what is bound to the surface, and ·H a molecule or ligand that has taken up a hydrogen.", "rates": {"about": "Rates are by transition-state theory, from each named method's energies on r²SCAN+rVV10's structures, with a value for each temperature. The spread is the range of the methods' logarithms. rev-vdW-DF2 and optB88-vdW are close kin, so their agreement shows little. Gases are ideal, with their translation, rigid rotation, symmetry number and spin. Calculated vibrations are r²SCAN+rVV10's harmonic ones, of the whole molecule and of the surface's light atoms that it engages. A small imaginary one counts as real, and any under 50 cm⁻¹ is raised to that. Estimated vibrations come from a rule of ours, which turns a gas's rigid motions into soft vibrations and is fitted to calculated ones, so their prefactors are only typical ones. On 919 calculated states, most of them outside that fit, it misses the free energy's thermal part by 12% on average (about 13-fold in a rate at 280 °C), and by far more with bulky ligands, so it's shifted to match a like calculated state where there is one. Every site is taken to cover 0.2 nm², to match the calculated one, to ignore its neighbours and to trap each molecule that strikes it while it's empty. Desorption follows from that by detailed balance. “At once” marks a constant over kT/h, about 10¹³ s⁻¹, where this theory fails and no spread is given. A reaction's rate is how fast an unreacted site is converted for good, if that were its only reaction. A product can fall back until its by-product leaves, or until a further step uses it up, which is assumed to take a second. Only the time that a site spends unreacted is counted, so a rate can exceed that step's. An H atom that splits off an arriving molecule on a metal is assumed not to return. The rate includes the wait for a molecule, so it can't exceed the collisions, and methods that all reach that limit may still differ on the barrier. Tunnelling, other conformers and a weakly bound molecule's free gliding are left out, so the spread isn't the whole error. These are single steps on an ideal face, and not rates of growth.", "celsius": [150, 250, 350], "pressures_Pa": {"precursor": 10, "co-reactant": 100}}, "surfaces": {"Mo(110)": {"is": "bare Mo(110)", "work_function_eV": {"r²SCAN+rVV10": 4.74}}, "SiOCH": {"is": "methylated amorphous SiO₂ (a model of SiOCH), with 2.8 Si–CH₃ and 1.4 OH per nm²", "note": "This is one patch of 1.5 nm² of one glass, whose sites differ from each other and from other patches'. It has strained small rings, and hollows about 5 Å deep. Its methyls are all on top, where a real low-k film also has them inside, and often pores.", "slab's_band_edges_from_the_vacuum_eV": {"r²SCAN+rVV10": {"highest_filled": -7.73, "lowest_empty": -1.43}, "HSE06-D3(BJ)": {"highest_filled": -8.57, "lowest_empty": -1.24}}}}, "precursor_on_the_clean_surfaces": {"Mo(110)": {"cell": "1.12 nm², 64 atoms before the gas, 3×3 k-points and 510 eV", "doubts": ["Some of these results are doubtful; see the notes after them."], "whole_molecule": {"held_by": "4 bonds between its Mo and the face's Mo and 3 bonds between its N and the face's Mo", "shortest_distances_Å": {"its Mo to the face's Mo": 2.58, "its N to the face's Mo": 2.17}, "its_most_stretched_bond": "Mo–N, by 21%", "bader_charge_of_the_bound_molecule_e": -1.09, "binding_energy_eV": {"r²SCAN+rVV10": -4.32, "rev-vdW-DF2": -3.89, "optB88-vdW": -3.87, "spread": "0.45 eV (10%)"}, "vibrations": "calculated", "desorption": {"log10_prefactor_per_second_at_250_C": 22.2, "log10_rate_constant_per_second": {"r²SCAN+rVV10": [-28.9, -19.1, -12.5], "rev-vdW-DF2": [-23.8, -15.0, -9.1], "optB88-vdW": [-23.6, -14.8, -8.9], "spread": [5.3, 4.3, 3.6]}}}, "fastest_reaction_by_r²SCAN+rVV10_at_250_C": {"equation": "Mo(NMe₂)₄ → C₈H₂₃MoN₄* + H*, by C–H scission", "doubts": ["Some of these results are doubtful; see the notes after them."], "sort": "scission of one of its C–H bonds", "lengths_at_its_top_Å": {"C–H, parting": 1.52}, "bader_charge_of_the_gas's_atoms_at_its_end_e": -1.89, "barrier_eV": {"r²SCAN+rVV10": 0.38, "rev-vdW-DF2": 0.35, "optB88-vdW": 0.45, "spread": "0.10 eV (26%)"}, "top_eV": {"r²SCAN+rVV10": -3.94, "rev-vdW-DF2": -3.54, "optB88-vdW": -3.42, "spread": "0.52 eV (13%)"}, "reaction_energy_eV": {"r²SCAN+rVV10": -5.67, "rev-vdW-DF2": -5.12, "optB88-vdW": -4.99, "spread": "0.68 eV (12%)"}, "vibrations": "calculated and estimated", "log10_prefactor_per_second_at_250_C": 13.0, "notes_on_the_results": {"doubts": ["Its reaction energy is that of a lower form of the product, to which no way was calculated."]}}, "log10_rate_of_the_fastest_reaction_per_site_per_second": {"r²SCAN+rVV10": [4.2, 4.1, 4.1], "rev-vdW-DF2": [4.2, 4.1, 4.1], "optB88-vdW": [4.2, 4.1, 4.1], "spread": [0.0, 0.0, 0.0]}, "other_reactions": [{"equation": "Mo(NMe₂)₄ → Mo(NMe₂)₃* + NMe₂*", "doubts": ["Some of these results are doubtful; see the notes after them."], "r²SCAN+rVV10": {"top_eV": -4.27, "reaction_energy_eV": -5.16}, "notes_on_the_results": {"doubts": ["One of its bonds parts where no saddle was located, so its saddle is that of another stage."]}}], "notes_on_the_results": {"doubts": ["The bound molecule has a bond far longer than in the gas (Mo–N, by 21%), so it's only loosely called whole."]}}, "SiOCH": {"cell": "1.45 nm², 109 atoms before the gas, 1×1 k-points and 540 eV", "whole_molecule": {"held_by": "1 hydrogen bond between its N and the face's H", "shortest_distances_Å": {"its N to the face's H": 1.6}, "bader_charge_of_the_bound_molecule_e": 0.1, "binding_energy_eV": {"r²SCAN+rVV10": -0.93, "rev-vdW-DF2": -0.85, "optB88-vdW": -1.14, "HSE06-D3(BJ)": -1.02, "ωB97M-V": -0.92, "spread": "0.29 eV (31%)"}, "vibrations": "calculated", "desorption": {"log10_prefactor_per_second_at_250_C": 18.5, "log10_rate_constant_per_second": {"r²SCAN+rVV10": [8.5, 10.4, 11.7], "rev-vdW-DF2": [9.4, 11.2, 12.3], "optB88-vdW": [5.9, 8.3, 9.9], "HSE06-D3(BJ)": [7.3, 9.5, 10.9], "ωB97M-V": [8.6, 10.5, 11.8], "spread": [3.5, 2.9, 2.4]}}}, "fastest_reaction_by_r²SCAN+rVV10_at_250_C": {"equation": "O–H* + Mo(NMe₂)₄ → O–Mo(NMe₂)₃* + HNMe₂", "doubts": ["Some of these results are doubtful; see the notes after them."], "sort": "exchange of its NMe₂ with the face's O–H", "lengths_at_its_top_Å": {"O–H, parting": 1.18, "H–N, forming": 1.3, "Mo–O, forming": 2.97}, "barrier_eV": {"r²SCAN+rVV10": 0.1, "rev-vdW-DF2": 0.12, "optB88-vdW": 0.1, "HSE06-D3(BJ)": 0.14, "ωB97M-V": 0.12, "spread": "0.04 eV (40%)"}, "top_eV": {"r²SCAN+rVV10": -0.83, "rev-vdW-DF2": -0.73, "optB88-vdW": -1.05, "HSE06-D3(BJ)": -0.89, "ωB97M-V": -0.8, "spread": "0.32 eV (39%)"}, "reaction_energy_with_the_by_product_in_the_gas_eV": {"r²SCAN+rVV10": -0.72, "rev-vdW-DF2": -0.67, "optB88-vdW": -0.91, "HSE06-D3(BJ)": -0.92, "ωB97M-V": -0.84, "spread": "0.25 eV (35%)"}, "the_same_with_the_product_settled_to_a_lower_form_which_the_rates_do_not_use_eV": {"r²SCAN+rVV10": -0.83, "rev-vdW-DF2": -0.76, "optB88-vdW": -1.0, "HSE06-D3(BJ)": -0.99, "ωB97M-V": -0.94, "spread": "0.24 eV (29%)"}, "desorption_barrier_of_the_by_product_eV": {"r²SCAN+rVV10": 0.84, "rev-vdW-DF2": 0.43, "optB88-vdW": 0.61, "HSE06-D3(BJ)": 0.6, "ωB97M-V": 0.73, "spread": "0.41 eV (49%)"}, "vibrations": "calculated", "log10_prefactor_per_second_at_250_C": 12.1, "notes_on_the_results": {"doubts": ["The total spin changes on its way, and that crossing wasn't calculated."]}}, "log10_rate_of_the_fastest_reaction_per_site_per_second": {"r²SCAN+rVV10": [4.2, 4.1, 3.8], "rev-vdW-DF2": [4.2, 3.9, 3.2], "optB88-vdW": [4.2, 4.1, 4.1], "HSE06-D3(BJ)": [4.2, 4.1, 4.0], "ωB97M-V": [4.2, 4.1, 3.7], "spread": [0.0, 0.2, 0.9]}}}, "co_reactant_on_the_clean_surface": {"Mo(110)": {"cell": "1.12 nm², 64 atoms before the gas, 3×3 k-points and 510 eV", "whole_molecule": {"held_by": "2 bonds between its H and the face's Mo", "shortest_distances_Å": {"its H to the face's Mo": 1.88}, "its_most_stretched_bond": "H–H, by 17%", "bader_charge_of_the_bound_molecule_e": -0.17, "binding_energy_eV": {"r²SCAN+rVV10": -0.5, "rev-vdW-DF2": -0.4, "optB88-vdW": -0.35, "spread": "0.15 eV (30%)"}, "vibrations": "calculated", "desorption": {"log10_prefactor_per_second_at_250_C": 14.5, "log10_rate_constant_per_second": {"r²SCAN+rVV10": [9.2, 10.2, 10.9], "rev-vdW-DF2": [10.3, 11.1, 11.7], "optB88-vdW": [10.9, 11.6, 12.1], "spread": [1.7, 1.4, 1.2]}}}, "fastest_reaction_by_r²SCAN+rVV10_at_250_C": {"equation": "H₂ → H* + H*", "sort": "scission of its H–H bond", "lengths_at_its_top_Å": {"H–H, parting": 1.06}, "bader_charge_of_the_gas's_atoms_at_its_end_e": -0.98, "barrier_eV": {"r²SCAN+rVV10": 0.05, "rev-vdW-DF2": 0.07, "optB88-vdW": 0.08, "spread": "0.03 eV"}, "top_eV": {"r²SCAN+rVV10": -0.45, "rev-vdW-DF2": -0.34, "optB88-vdW": -0.27, "spread": "0.18 eV (40%)"}, "reaction_energy_eV": {"r²SCAN+rVV10": -1.62, "rev-vdW-DF2": -1.41, "optB88-vdW": -1.33, "spread": "0.29 eV (18%)"}, "vibrations": "calculated"}, "log10_rate_of_the_fastest_reaction_per_site_per_second": {"r²SCAN+rVV10": [6.3, 6.2, 6.2], "rev-vdW-DF2": [6.3, 6.2, 6.1], "optB88-vdW": [6.2, 6.2, 6.1], "spread": [0.1, 0.0, 0.1]}}}, "co_reactant_on_what_the_precursor_leaves_at_250_C": {"SiOCH": {"the_fragment": "It's the product of O–H* + Mo(NMe₂)₄ → O–Mo(NMe₂)₃* + HNMe₂. The fragment is taken as given. By r²SCAN+rVV10 at 250 °C and 10 Pa it forms at 10^4.1 s⁻¹ for each site. That first reaction has doubts of its own. An atom that is called the face's may be the fragment's.", "cell": "1.45 nm², 136 atoms before the gas, 1×1 k-points and 540 eV", "doubts": ["Some of these results are doubtful; see the notes after them."], "whole_molecule": {"held_by": "2 bonds between its H and the face's Mo", "shortest_distances_Å": {"its H to the face's Mo": 1.73}, "its_most_stretched_bond": "H–H, by 28%", "bader_charge_of_the_bound_molecule_e": -0.19, "binding_energy_eV": {"r²SCAN+rVV10": -0.27, "rev-vdW-DF2": -0.21, "optB88-vdW": -0.21, "HSE06-D3(BJ)": -0.03, "ωB97M-V": 0.02, "spread": "0.29 eV (107%)"}, "vibrations": "calculated", "desorption": {"log10_rate_constant_per_second": {"r²SCAN+rVV10": ["at once", "at once", "at once"], "rev-vdW-DF2": ["at once", "at once", "at once"], "optB88-vdW": ["at once", "at once", "at once"], "HSE06-D3(BJ)": ["at once", "at once", "at once"], "ωB97M-V": ["at once", "at once", "at once"]}}}, "fastest_reaction_by_r²SCAN+rVV10_at_250_C": {"equation": "Mo(NMe₂)₃* + H₂ → MoH(NMe₂)₂* + HNMe₂", "sort": "transfer of its hydrogen to the fragment's NMe₂", "lengths_at_its_top_Å": {"H–H, parting": 0.98, "H–N, forming": 1.37, "Mo–H, forming": 1.88}, "barrier_eV": {"r²SCAN+rVV10": 1.17, "rev-vdW-DF2": 1.2, "optB88-vdW": 1.24, "HSE06-D3(BJ)": 1.03, "ωB97M-V": 0.95, "spread": "0.29 eV (25%)"}, "top_eV": {"r²SCAN+rVV10": 0.9, "rev-vdW-DF2": 0.99, "optB88-vdW": 1.02, "HSE06-D3(BJ)": 1.0, "ωB97M-V": 0.97, "spread": "0.12 eV (13%)"}, "reaction_energy_with_the_by_product_in_the_gas_eV": {"r²SCAN+rVV10": 0.74, "rev-vdW-DF2": 0.78, "optB88-vdW": 0.85, "HSE06-D3(BJ)": 0.64, "ωB97M-V": 0.6, "spread": "0.25 eV (34%)"}, "desorption_barrier_of_the_by_product_eV": {"r²SCAN+rVV10": 0.88, "rev-vdW-DF2": 0.77, "optB88-vdW": 0.9, "HSE06-D3(BJ)": 0.8, "ωB97M-V": 0.93, "spread": "0.16 eV (18%)"}, "vibrations": "calculated", "log10_prefactor_per_second_at_250_C": 12.9}, "log10_rate_of_the_fastest_reaction_per_site_per_second": {"r²SCAN+rVV10": [-8.5, -6.3, -4.8], "rev-vdW-DF2": [-9.6, -7.2, -5.6], "optB88-vdW": [-10.0, -7.5, -5.8], "HSE06-D3(BJ)": [-9.7, -7.3, -5.6], "ωB97M-V": [-9.4, -7.0, -5.4], "spread": [1.5, 1.2, 1.0]}, "notes_on_the_results": {"doubts": ["The bound molecule has a bond far longer than in the gas (H–H, by 28%), so it's only loosely called whole."]}}}, "comparison": {"about": "These are calculated steps on ideal slabs, and no forecast of whether or where a film grows, even where the methods agree. A rule that we built on such steps called 22 of 50 published cases of selective deposition rightly (44%), where always saying “no selectivity” gets 25. What follows comes from the same states as the rates above. The precursor's uptake is how often an empty site gains it for at least a second. Where the bound molecule stays that long, every collision is assumed to count, less any that a calculated saddle before that state turns back. Otherwise it's the collisions times the chance of its likeliest reaction that leaves its central atom there. It has a range where a product can fall back or carry that atom off, or where the whole molecule, if it ignored its neighbours, would fill most sites but leaves within a second, as the further step that uses that state up takes a second or no time. Where r²SCAN+rVV10 has a by-product leave within that second, its calculated exit is the further step, and gives no range.", "log10_of_the_precursor's_uptake_on_Mo(110)_over_that_on_SiOCH": {"r²SCAN+rVV10": [0.0, 0.0, 0.3], "rev-vdW-DF2": [0.0, 0.2, 0.9], "optB88-vdW": [0.0, 0.0, 0.0], "spread": [0.0, 0.2, 0.9]}, "at_250_C": "By r²SCAN+rVV10, on Mo(110) the precursor binds by 4.3 eV and stays, and is assumed to be taken up at every collision, which is an upper limit, as any barrier on its way in is left out. On Mo(110) its bound state already has a bond far longer than in the gas, and so is partly reacted. On SiOCH the precursor is taken up by reacting (O–H* + Mo(NMe₂)₄ → O–Mo(NMe₂)₃* + HNMe₂), at about 10^4 s⁻¹. Its calculated uptake is within tenfold on the two by all 3 methods. It's over 1 s⁻¹ on both by all 3 methods."}, "run_times": {"about": "Measured hours of all the calculations that this pair draws on, most of which other records share. A card is a GPU.", "programs": ["dft", "dft", "PET-MAD-S 1.6.0", "dft-python", "simple-dftd3 1.7"], "r²SCAN+rVV10": {"core_hours": 661.86}, "rev-vdW-DF2": {"core_hours": 36.46}, "optB88-vdW": {"core_hours": 40.91}, "HSE06-D3(BJ)": {"core_hours": 95.34, "card_hours": 0.01}, "ωB97M-V": {"core_hours": 220.92, "card_hours": 0.02}, "searches, and other runs": {"core_hours": 206.41, "card_hours": 0.08}}}